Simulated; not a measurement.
{"formula": "AgMnP2S6", "space_group": "C2", "property": "Bader charges", "method": {"name": "r²SCAN+rVV10, with Bader's analysis of the density", "program": "our DFT code", "known_error": "In our tests on over 100 crystals, our DFT code's and VASP's mean charges of an element differed by 0.01 e in the median, and by about 0.3 e at most, in perchlorates, where our DFT code's match a calculation with all the electrons."}, "notes": ["Sites are numbered by element in the order of the structure's list, and are given only where an element's atoms differ by 0.05 e or more.", "A Bader charge is not an oxidation state: in a salt it's usually smaller, and in an alloy it also counts how the atoms share the space.", "Our own script averages the atoms' charges, and gives any maximum of the density on a bond between two like atoms of a non-metal or metalloid to those atoms.", "The remaining notes are on the crystal's structure and ground state.", "r²SCAN+rVV10 can choose the wrong magnetic order, or give one to a crystal that really has none."], "caution": "The crystal's structure or ground state is in some doubt; see the notes after the results.", "structure": {"cell": {"a": 5.968, "b": 10.615, "c": 6.728, "beta": 104.98}, "sites": [["Ag", "2a", 0, 0, 0], ["Mn", "2a", 0, 0.6768, 0], ["P", "4c", 0.0562, 0.3384, 0.1695], ["S", "4c", 0.2208, 0.5032, 0.2541], ["S", "4c", 0.2351, 0.6829, 0.7574], ["S", "4c", 0.2421, 0.3199, 0.7429]], "relaxed_in": "r²SCAN+rVV10", "starting_structure": "a calculated one, made by putting other elements into a structure from the Materials Project or the Crystallography Open Database and relaxing it with the learned potential PET-OMat"}, "values": {"mean_charges_e": {"Ag": 0.5, "Mn": 1.31, "P": 1.32, "S": -0.74}, "charges_of_unlike_sites_e": {"S1": -0.77, "S2": -0.7, "S3": -0.76}, "mean_basin_volumes_Å3": {"Ag": 17.8, "Mn": 10.7, "P": 10.7, "S": 26.0}}, "ground_state": {"method": "r²SCAN+rVV10", "program": "our DFT code", "energy_above_hull_meV_per_atom": 9, "magnetic_order": "antiferromagnetic"}, "notes_on_the_results": {"notes": ["The remaining notes are on the crystal's structure and ground state.", "Calculated moments can open a gap as narrow as this crystal's in one that is really a metal, as r²SCAN's do in TaSe₂, though a real gap may also be wider."]}, "run_times": {"this_property": ["Our DFT code, r²SCAN+rVV10 single point with Bader charges (20 atoms, 240 k-points, spin-polarised): 71 s on 16 vCPUs (AMD EPYC)."]}}